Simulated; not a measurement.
{"formula": "Ba2GeTe2Se2", "space_group": "P2_1/m", "property": "large polarons", "method": {"name": "r²SCAN+rVV10, by Fröhlich's model and Feynman's solution of it, from the band masses, the Born charges and the vibrations at Γ, with the response to a field in r²SCAN", "program": "dft", "known_error": "In our tests on six simple semiconductors and halides, the electrons' coupling lay within 20% of the value that follows from measurements in five (listed by Devreese, arXiv:cond-mat/0004497) and was half of it in CuCl (whose measured phonon we took from memory), and holes, edges of d or f bands and compounds of Pb, Bi or Po weren't tested."}, "notes": ["Spin–orbit coupling is left out. Where an edge is made of the levels of Te or Se, other than s levels, it can change that carrier's mass severalfold, and the other values change with the mass.", "Masses are in electron masses, at the polar phonons' energy from each band edge, and α is the Fröhlich coupling. The model leaves out short-range forces, which can trap a carrier whatever its α.", "Here k is in the reciprocal vectors of the cell that is given.", "The remaining notes are on the crystal's structure and ground state.", "Without spin–orbit coupling, a narrow gap in r²SCAN+rVV10 of a compound of Sb, Te, Hg or Tl can be too wide as well as too narrow.", "With spin–orbit coupling a gap in r²SCAN+rVV10 is usually too narrow, so it needn't be nearer the real one than the gap without."], "caution": "Some of these results are doubtful; see the notes after them.", "structure": {"cell": {"a": 7.429, "b": 7.211, "c": 9.296, "beta": 108.36}, "sites": [["Ba", "2e", 0.219, 0.25, 0.0546], ["Ba", "2e", 0.2292, 0.25, 0.5568], ["Ge", "2e", 0.7856, 0.25, 0.1989], ["Te", "2e", 0.6062, 0.25, 0.3955], ["Te", "2e", 0.6144, 0.25, 0.9112], ["Se", "4f", 0.0039, 0.0041, 0.7458]], "relaxed_in": "r²SCAN+rVV10", "starting_structure": "a calculated one from the Materials Project"}, "values": {"electron_frohlich_coupling": null, "electron_polaron_binding_meV": null, "electron_polaron_mass_m_e": null, "hole_frohlich_coupling": 1.73, "hole_polaron_binding_meV": 27, "hole_polaron_mass_m_e": 0.72, "mean_longitudinal_polar_phonon_meV": 15}, "ground_state": {"method": "r²SCAN+rVV10", "program": "dft", "energy_above_hull_meV_per_atom": 0, "magnetic_order": "none"}, "notes_on_the_results": {"notes": ["ε∞ is 6.33 and ε₀ is 12.4, and 1/ε∞ − 1/ε₀, as a mean over directions, is 0.0773. The longitudinal polar modes that screen most lie between 7 and 31 meV. One mean stands for them only roughly.", "Electrons, at a point near k = (0.39, 0, 0.01): the conductivity mass is 0.62, and α uses ⟨√m⟩² = 0.86. Summed over the polar modes, α is 2.25, and with a mean phonon of 15 meV the length √(ħ/2mω) is 17.1 Å. The polaron is bound by 35.0 meV, and its mass is 1.2. With the band's anisotropy, the coupling is taken to add to the polaron's mass as α = 3.06 would in a round band. By direction and band, the masses run from about 0.28 to 7.2 or more, so one mass stands for them only roughly. None of these numbers for the electrons counts as a value, since in r²SCAN+rVV10 another valley at Γ, or a flat stretch of the band, lies within 0.05 eV of their edge, and the model leaves that out.", "Holes, at Γ: the conductivity mass is 0.46, and α uses ⟨√m⟩² = 0.56. Summed over the polar modes, α is 1.73, and with a mean phonon of 16 meV the length √(ħ/2mω) is 21.0 Å. The polaron is bound by 27.4 meV, and its mass is 0.72. With the band's anisotropy, the coupling is taken to add to the polaron's mass as α = 2.28 would in a round band. By direction and band, the masses run from about 0.21 to 1.1 or more, so one mass stands for them only roughly.", "With so narrow a calculated gap, ε∞ and a light band's mass can be far off, and the polarons' values with them."]}, "run_times": {"this_property": ["r²SCAN+rVV10 finite-difference Γ-point phonons with their ground state (14 atoms, 60 k-points): 5.0 min on 16 vCPUs (AMD EPYC).", "r²SCAN DFPT permittivity and Born charges with their ground state (14 atoms, 60 k-points, further k-points of its own for the field's response): 3.7 min on 16 vCPUs (AMD EPYC).", "r²SCAN+rVV10 single point with band energies, 2 runs (14 atoms, 24 k-points): 20 s (bands at 105 k-points) and 25 s (bands at 197 k-points) on 16 vCPUs (AMD EPYC).", "r²SCAN+rVV10 single point with band energies, 3 runs (14 atoms, 24 k-points): from 17 s (bands at 1 k-point) to 19 s (bands at 5 k-points) on 4 vCPUs (AMD EPYC), summing to 53 s.", "Together these used 2.6 vCPU-hours."]}}